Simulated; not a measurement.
{"guest": "O", "face": "W(110)", "about": "O on the face and between the atoms under it. That bears on whether it gathers at the face of a growing film of W, or is buried in it.", "coverage": "6 O atoms in the cell, or 10.5 on each nm². One goes under the face while the others stay on their sites.", "method": "Plane-wave PAW DFT in VASP 6.6.1, with its usual datasets at 450 eV. rev-vdW-DF2 made the structures, from the proposals of the learned potential PET-MAD. RPBE, BEEF-vdW and r²SCAN+rVV10 are single points on those, with all lengths scaled to each one's own lattice. The face is an ideal one, in a small cell with no other defect, and energies are electronic unless they say otherwise. The slab is W48, 11.1 Å thick with its lowest 16 atoms held, in a cell of 0.57 nm² by 24.7 Å. Its k-mesh is 3×3 for structures and 5×5 for energies, which are extrapolated from a Gaussian smearing of 0.2 eV, and have a dipole correction. The slab's runs have no spin, and each state was tested for a magnet from one start in rev-vdW-DF2. Against rev-vdW-DF2's, lengths are +0.8% in RPBE, +0.5% in BEEF-vdW, -0.1% in r²SCAN+rVV10. A depth is measured from the surface that a ball of radius 4 Å traces as it rolls over the film's nuclei. An atom is on the face where that is negative, shallow down to 2.15 Å, and deep from there to 4.3 Å.", "search": "PET-MAD relaxed 64 layers on the lone atom's sites, and DFT 3 of them. The layer is the lowest whose atoms all stay apart and on the face. The atom that goes under is PET-MAD's most weakly bound, among those whose removal moves no other by over 0.9 Å, if there are any. PET-MAD relaxed 480 starts of that atom, on the face and under it, and found 99 minima that leave the other atoms on their sites. DFT relaxed the lowest few of each zone, and also started in up to three shallow holes where PET-MAD has no minimum. A zone's state is the lowest that ended there. Any structure in which whole planes of the film had slid was set aside, even if lower, since these values are for the unfaulted film. PET-MAD then tried 96 bands between near minima, and 48 pushes of the atom. A top is the highest saddle that DFT converged on the lowest route that was found between two states, and was followed down on both sides. A route may begin at any site on the face whose depth is less than −0.8 Å, since moves along the face are taken to be easier. A lower state or route may exist, and a hop this near the face needn't have the bulk's barrier.", "known_errors": ["Our check against measurements, mostly quoted ones, had only lone atoms in pure metals, with no halogen and only two on a lattice site. It added the interstitials' zero-point energies. For the deepest H's energy against the enthalpy of solution in the bulk, in 14 cases (H), rev-vdW-DF2 was off by a mean 0.11 eV (24% of their mean size), and by 21% in the changes between them, which met our mark. The first figure is 42% in RPBE, 52% in BEEF-vdW and 23% in r²SCAN+rVV10. For the face's state against the deepest, beside the enthalpy of segregation, in 15 cases (C, S, Si and H), rev-vdW-DF2 was off by a mean 0.29 eV (23% of their mean size), and by 56% in the changes between them, which missed our mark. The first figure is 25% in RPBE, 25% in BEEF-vdW and 30% in r²SCAN+rVV10. Those on a lattice site were off by 0.70 eV (50%) and 0.75 eV (79%), against measurements that we had marked beforehand as weak.", "For the barriers against measured ones, most of which are of diffusion in the bulk and were set beside the inner hop's, in 15 cases (C, H, N and O), rev-vdW-DF2 was off by a mean 0.24 eV (18% of their mean size), and by 34% in the changes between them, which missed our mark. The first figure is 17% in RPBE, 19% in BEEF-vdW and 19% in r²SCAN+rVV10.", "In random samples, the differences between a case's states and tops moved by a mean 0.01 eV (1% of their mean size) and at most 0.10 eV, in 174 cases, with two more k-points each way in rev-vdW-DF2. Lone atoms' formation energies then moved by a mean 0.01 eV (1% of their mean size) and at most 0.14 eV, in 171 cases. The Bader charges' grid wasn't tested.", "Our DFT code, a second code with its own datasets, differed on the energies between states and tops by a mean 0.02 eV (1% of their mean size) and at most 0.14 eV, in 122 cases, and in r²SCAN+rVV10 by a mean 0.02 eV (1% of their mean size) and at most 0.15 eV, in 122 cases. It didn't repeat the formation energies.", "On lattice sites, a larger slab moved those differences in rev-vdW-DF2 by a mean 0.11 eV (13% of their mean size) and at most 0.53 eV, in 18 cases, and the formation energies by a mean 0.09 eV (5% of their mean size) and at most 0.59 eV, in 20 cases.", "Between the atoms, a larger slab moved those differences in rev-vdW-DF2 by a mean 0.08 eV (4% of their mean size) and at most 0.37 eV, in 9 cases, and the formation energies by a mean 0.05 eV (4% of their mean size) and at most 0.20 eV, in 9 cases.", "With three times the starts, on the same potential, 1 of 119 states and 1 of 15 tops were new or over 0.05 eV lower."], "states": {"on the face": {"mean_formation_energy_eV": {"from": "H2O less H2, in the gas", "rev-vdW-DF2": -1.77, "RPBE": -1.33, "BEEF-vdW": -1.6, "r²SCAN+rVV10": -1.83, "range": "0.50 eV, 31% of their mean size", "signs": "agree"}, "in_rev-vdW-DF2": {"depth_Å": -1.56, "height_over_the_clean_face's_outermost_atoms_Å": 1.28, "nearest_neighbours_Å": {"W": [2.03, 2.08, 2.09]}, "nearest_other_guest_Å": 2.71, "bader_charge_e": -1.04, "largest_move_of_a_film_atom_Å": 0.19, "strain_energy_of_the_film_without_its_guests_on_the_structures_mesh_eV": 0.37, "wavenumbers_cm-1": "369 422 556", "it_and_its_neighbours_Å": "O 0.00 0.00 1.28; W 0.92 1.31 0.04; W 0.97 -1.42 0.10; W -1.69 0.30 0.09; O 2.68 -1.77 1.27; O 2.65 3.62 1.28; O -2.61 1.74 1.28; O 0.01 -2.77 1.27; O 0.04 2.71 1.27"}}, "shallow": {"energy_over_that_on_the_face_eV": {"rev-vdW-DF2": 3.71, "RPBE": 3.82, "BEEF-vdW": 3.79, "r²SCAN+rVV10": 3.9, "range": "0.19 eV, 5% of their mean size", "signs": "agree"}, "in_rev-vdW-DF2": {"depth_Å": 0.11, "height_over_the_clean_face's_outermost_atoms_Å": -0.38, "nearest_neighbours_Å": {"W": [1.98, 1.99, 2.0, 2.04], "O": [2.33]}, "nearest_other_guest_Å": 2.33, "bader_charge_e": -1.2, "largest_move_of_a_film_atom_Å": 0.4, "strain_energy_of_the_film_without_its_guests_on_the_structures_mesh_eV": 1.76, "wavenumbers_cm-1": "509 634 735", "it_and_its_neighbours_Å": "O 0.00 0.00 -0.38; W -1.14 -1.51 0.20; W 0.40 0.65 -2.22; W 1.87 -0.34 0.22; W -1.03 1.68 0.16; O 0.81 1.32 1.35; O 3.42 -0.76 1.41; O -2.07 -2.88 1.37; O -1.83 0.18 1.33; O 0.72 -1.70 1.32"}}, "deep": {"energy_over_that_on_the_face_eV": {"rev-vdW-DF2": 4.5, "RPBE": 4.65, "BEEF-vdW": 4.69, "r²SCAN+rVV10": 4.84, "range": "0.34 eV, 7% of their mean size", "signs": "agree"}, "in_rev-vdW-DF2": {"depth_Å": 3.54, "height_over_the_clean_face's_outermost_atoms_Å": -3.68, "nearest_neighbours_Å": {"W": [1.97, 1.97, 1.98, 1.99]}, "nearest_other_guest_Å": 5.09, "bader_charge_e": -1.24, "largest_move_of_a_film_atom_Å": 0.34, "strain_energy_of_the_film_without_its_guests_on_the_structures_mesh_eV": 1.92, "wavenumbers_cm-1": "430 660 757", "it_and_its_neighbours_Å": "O 0.00 0.00 -3.68; W -0.42 -0.60 -1.85; W 1.04 1.46 -4.49; W -1.77 0.46 -4.43; W 1.04 -1.52 -4.43; O 2.64 0.95 1.36; O -2.56 -0.97 1.41; O -0.07 -2.90 1.38; O 0.05 -0.01 1.41; O 2.64 -1.95 1.38"}}}, "barriers": {"rates": "By transition-state theory for one atom, at kT/h over the highest in free energy of the top and the two states, with no tunnelling or count of equivalent paths. Only that atom vibrates, harmonically and as in rev-vdW-DF2, with modes under 50 cm⁻¹ raised to that. At a top it has the two modes across its own motion.", "°C": [200, 300, 400], "from the face to the shallow state": {"route": "PET-MAD's route has 3 saddles, of which DFT tried the highest 1.", "inward": {"barrier_eV": {"rev-vdW-DF2": 3.76, "RPBE": 3.82, "BEEF-vdW": 3.79, "r²SCAN+rVV10": 3.93, "range": "0.17 eV, 4% of their mean size"}, "rev-vdW-DF2_zero_point_change_to_the_top_eV": 0.0, "rev-vdW-DF2_prefactor_at_300_°C_per_s": "5.2e+12", "log10_rate_constant_per_s": {"rev-vdW-DF2": [-27.4, -20.4, -15.4], "RPBE": [-28.3, -21.0, -16.0], "BEEF-vdW": [-27.9, -20.8, -15.7], "r²SCAN+rVV10": [-29.2, -21.8, -16.7], "range": [1.8, 1.4, 1.3]}}, "outward": {"no_single_barrier_or_rate": "On PET-MAD the route passes a minimum 2.9 eV under this state, at a depth of -1.5 Å, from which it has to climb 0.9 eV. If it is that deep, it would hold the atom, and the top's height wouldn't give the time that this way takes.", "top_over_this_state_eV": {"rev-vdW-DF2": 0.05, "RPBE": -0.03, "BEEF-vdW": -0.01, "r²SCAN+rVV10": 0.02, "range": "0.08 eV, of values near zero"}}, "top_in_rev-vdW-DF2": {"depth_Å": -0.06, "height_over_the_clean_face's_outermost_atoms_Å": -0.26, "nearest_neighbours_Å": {"W": [1.97, 1.98, 2.0, 2.03], "O": [2.38]}, "nearest_other_guest_Å": 2.38, "bader_charge_e": -1.2, "largest_move_of_a_film_atom_Å": 0.37, "strain_energy_of_the_film_without_its_guests_on_the_structures_mesh_eV": 1.6, "wavenumbers_cm-1": "657 728", "it_and_its_neighbours_Å": "O 0.00 0.00 -0.26; W 1.85 -0.45 0.24; W -1.16 -1.55 0.17; W -1.15 1.60 0.07; W 0.31 0.54 -2.20; O 1.07 1.20 1.48; O 3.41 -0.87 1.41; O -2.06 -2.89 1.36; O -1.89 0.13 1.31; O 0.67 -1.81 1.33"}, "minima_on_its_two_sides_in_rev-vdW-DF2": {"outer": {"is": "with a further guest on another site", "depth_Å": -0.3, "eV_against_the_top_on_the_structures_mesh": -0.11}, "inner": {"is": "shallow", "depth_Å": 0.1, "eV_against_the_top_on_the_structures_mesh": -0.06}}}, "from the shallow state to the deep state": {"route": "PET-MAD's route has 9 saddles, of which DFT tried the highest 4. DFT tried the tops of 2 routes.", "inward": {"no_single_barrier_or_rate": "In rev-vdW-DF2 on the structures' mesh, the route passes a minimum 3.51 eV under this state, at a depth of -1.6 Å, from which it has to climb 4.97 eV. That minimum would hold the atom, and the top's height wouldn't give the time that this way takes.", "top_over_this_state_eV": {"rev-vdW-DF2": 1.45, "RPBE": 1.52, "BEEF-vdW": 1.58, "r²SCAN+rVV10": 1.63, "range": "0.18 eV, 12% of their mean size"}}, "outward": {"no_single_barrier_or_rate": "In rev-vdW-DF2 on the structures' mesh, the route passes a minimum 4.32 eV under this state, at a depth of -1.6 Å, from which it has to climb 3.51 eV. That minimum would hold the atom, and the top's height wouldn't give the time that this way takes.", "top_over_this_state_eV": {"rev-vdW-DF2": 0.66, "RPBE": 0.69, "BEEF-vdW": 0.68, "r²SCAN+rVV10": 0.69, "range": "0.03 eV, 4% of their mean size"}}, "top_in_rev-vdW-DF2": {"depth_Å": 2.18, "height_over_the_clean_face's_outermost_atoms_Å": -2.33, "nearest_neighbours_Å": {"W": [1.95, 1.95, 2.01, 2.15, 2.37]}, "nearest_other_guest_Å": 4.01, "bader_charge_e": -1.25, "largest_move_of_a_film_atom_Å": 0.3, "strain_energy_of_the_film_without_its_guests_on_the_structures_mesh_eV": 2.34, "wavenumbers_cm-1": "538 818", "it_and_its_neighbours_Å": "O 0.00 0.00 -2.33; W 1.82 -0.66 -2.11; W -1.23 1.50 -2.14; W -1.16 -1.63 -2.13; W 0.26 0.36 -4.43; W 0.10 0.22 0.03; O -0.69 -3.67 1.33; O -0.64 1.65 1.30; O 1.76 -0.20 1.27; O 1.91 2.63 1.32; O -3.29 0.74 1.32"}, "minima_on_its_two_sides_in_rev-vdW-DF2": {"outer": {"is": "shallow", "depth_Å": 1.14, "eV_against_the_top_on_the_structures_mesh": -1.1}, "inner": {"is": "deep", "depth_Å": 2.67, "eV_against_the_top_on_the_structures_mesh": -0.44}}}}, "doubts": ["Some of these results are doubtful; see the notes after them."], "notes_on_the_results": {"doubts": ["The top before the shallow state is mainly a motion of other atoms than the one that goes in, so its prefactors are rough."]}, "run_times": ["rev-vdW-DF2 single points on a crystal at several volumes in VASP (1 atoms): 403 s on 16 vCPUs (AMD EPYC).", "RPBE single points on a crystal at several volumes in VASP (1 atoms): 21 s on 16 vCPUs (AMD EPYC).", "BEEF-vdW single points on a crystal at several volumes in VASP (1 atoms): 228 s on 16 vCPUs (Intel Xeon).", "r²SCAN+rVV10 single points on a crystal at several volumes in VASP (1 atoms): 94 s on 16 vCPUs (AMD EPYC).", "a search with the learned potential PET-MAD, 9 runs (48 to 54 atoms): 14 to 3,210 s each on 16 vCPUs (AMD EPYC, Intel Xeon).", "rev-vdW-DF2 relaxation of a slab in VASP, with the learned potential PET-MAD choosing the steps, 23 runs (48 to 54 atoms): 553 to 3,715 s each on 16 vCPUs (AMD EPYC, Intel Xeon).", "rev-vdW-DF2 single point on a slab in VASP, with Bader's charges by critic2, 10 runs (48 to 54 atoms): 610 to 1,305 s each on 16 vCPUs (AMD EPYC, Intel Xeon).", "RPBE, BEEF-vdW and r²SCAN+rVV10 single points on a slab in VASP, 6 runs (48 to 54 atoms): 2,260 to 5,317 s each on 16 vCPUs (AMD EPYC, Intel Xeon).", "rev-vdW-DF2 test for spin in VASP (48 atoms): 1,117 s on 16 vCPUs (AMD EPYC).", "rev-vdW-DF2 test for spin, force constants of a guest, and single point without it in VASP, 6 runs (54 atoms): 2,547 to 4,038 s each on 16 vCPUs (AMD EPYC, Intel Xeon).", "rev-vdW-DF2 search for a saddle in VASP, with the learned potential PET-MAD choosing the steps, 9 runs (54 atoms): 1,151 to 2,606 s each on 16 vCPUs (AMD EPYC, Intel Xeon).", "rev-vdW-DF2 relaxations from a saddle's two sides in VASP, with the learned potential PET-MAD choosing the steps, 2 runs (54 atoms): 3,216 to 6,400 s each on 16 vCPUs (AMD EPYC, Intel Xeon).", "rev-vdW-DF2 band between two minima in VASP, with the learned potential PET-MAD choosing the steps, 2 runs (54 atoms): 3,419 to 16,275 s each on 32 vCPUs (AMD EPYC, Intel Xeon).", "rev-vdW-DF2 relaxation of a molecule, and its single points in four functionals, in VASP, 2 runs (2 to 3 atoms): 132 to 209 s each on 16 vCPUs (AMD EPYC)."]}